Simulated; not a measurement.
{"formula": "Sc2CoP", "space_group": "Amm2", "property": "magnetic ordering temperature, exchange couplings and magnons", "method": {"name": "r²SCAN linear response, with a classical Monte Carlo", "program": "The DFT code and UppASD 6.0.2"}, "notes": ["The spins are turned slightly, with all the electrons free to relax, and the energy is mapped on E = −Σ J e·e over pairs of unit vectors, so a positive J favours parallel spins.", "The Curie–Weiss temperature is much rougher than an ordering temperature, and can have the wrong sign where couplings compete.", "A coupling's neighbours are the number of such pairs that an atom of its first site has, on average.", "An element's sites are numbered as they come in the structure.", "The remaining notes are on the crystal's structure and ground state.", "r²SCAN puts the magnetic metals Cr, Fe and Co too low in energy beside many of their compounds, so one that has been made can seem unstable, most of all where that element is among its competing phases.", "r²SCAN can give a metal moments that are too large, or that the real one lacks, and can choose the wrong order."], "caution": "Some of these results are doubtful; see the notes after them.", "values": {"neel_temperature_K": 258, "mean_field_temperature_K": 405, "curie_weiss_temperature_K": 289, "model_keeps_the_order": true, "magnon_bandwidth_meV": 310, "fastest_magnon_speed_km_per_s": 37, "slowest_magnon_speed_km_per_s": 16, "mean_spins_by_hirshfeld_partitioning_μB": {"Co": 1.14}, "chief_couplings": [{"pair": "Co–Co", "distance_Å": 3.59, "neighbours": 2, "spins": "parallel", "J_meV": 33.5}, {"pair": "Co–Co", "distance_Å": 3.79, "neighbours": 2, "spins": "parallel", "J_meV": 8.1}, {"pair": "Co–Co", "distance_Å": 5.23, "neighbours": 4, "spins": "opposed", "J_meV": -0.7}, {"pair": "Co–Co", "distance_Å": 5.23, "neighbours": 4, "spins": "parallel", "J_meV": 0.4}, {"pair": "Co–Co", "distance_Å": 6.46, "neighbours": 8, "spins": "opposed", "J_meV": -1.0}, {"pair": "Co–Co", "distance_Å": 7.19, "neighbours": 2, "spins": "parallel", "J_meV": 4.6}, {"pair": "Co–Co", "distance_Å": 8.22, "neighbours": 8, "spins": "opposed", "J_meV": -0.44}]}, "structure": {"cell": {"a": 3.794, "b": 3.593, "c": 9.815}, "sites": [["Sc", "2a", 0, 0, 0], ["Sc", "2b", 0.5, 0, 0.2828], ["Co", "2a", 0, 0, 0.7156], ["P", "2b", 0.5, 0, 0.5693]], "relaxed_in": "r²SCAN", "starting_structure": "a calculated one from the Alexandria database"}, "ground_state": {"method": "r²SCAN", "program": "dft", "energy_above_hull_meV_per_atom": 36, "magnetic_order": "antiferromagnetic"}, "notes_on_the_results": {"notes": ["In this calculation it is a metal. The moment on Sc2 (0.29 μB) counts as induced, and not as a spin. Induced moments are by Hirshfeld's partitioning. The spins of Co are given the atoms' own moments, by Hirshfeld's partitioning, since the DFT code's figure for the moment that turns with each is much smaller, or of the other sign. The magnons depend on that choice, and are rough.", "All of one atom's couplings add up to: Co +105 meV. In such a sum each counts as positive where it favours this order. The model fades them out between 12 and 24 Å, and each sum is of the faded ones, though the chief couplings are given whole. In the model, parallel spins lie 15 meV per spin above this order, with the structure held.", "In the model this order is stable against every small turn, so no spiral, canting or other order lies lower.", "Moments this small change their size as they turn, which the model leaves out, so the temperatures may be wrong by a factor of two or more.", "The magnons are from linear spin-wave theory without anisotropy. The higher magnons would be broadened by the electrons' spin flips. The model holds these small moments at a fixed size, so its magnons may be far off.", "The response is on a k-mesh of 832 points, with a smearing of 0.1 eV.", "A metal's distant couplings converge slowly. In our test on 142 metals of up to 16 atoms, by the force theorem, a k-mesh 1.5 times as fine, with the couplings faded out by 36 Å, changed the mean-field temperature by a median 1%. It changed those stiffnesses and magnon speeds that we would give as values by a median 3%, and one in ten by over 14%, and it reversed the order's stability against small turns in 9 of the metals."]}, "run_times": {"this_property": ["r²SCAN single point (8 atoms, 100 k-points, spin-polarised, light settings): 13 s on 4 vCPUs (AMD EPYC).", "r²SCAN single point with exchange couplings (8 atoms, 832 k-points, spin-polarised): 6.8 min on 16 vCPUs (Intel Xeon).", "UppASD, classical Heisenberg Monte Carlo temperature scan with the model's ground state and spin waves (2 spins and 872 couplings per cell, supercells of some thousands of spins): 4.4 min on 2 vCPUs (Intel Xeon).", "Together these used 2.0 vCPU-hours."]}}